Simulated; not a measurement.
{"formula": "Ca4Ti3O10", "space_group": "Pbca", "property": "a calculation that gave no result", "of": {"calculation": "a core-hole calculation", "settings": {"element": "O", "functional": "hse06"}}, "method": {"name": "a core-hole calculation in HSE06, for the crystal as relaxed in r²SCAN", "program": "dft"}, "notes": ["The remaining notes are on the crystal's structure and ground state.", "The gap in r²SCAN is typically 20 to 30% too narrow, by our tests."], "structure": {"cell": {"a": 5.392, "b": 5.453, "c": 27.007}, "sites": [["Ca", "8c", 0.0056, 0.0391, 0.4304], ["Ca", "8c", 0.0073, 0.5408, 0.7949], ["Ti", "4a", 0, 0, 0], ["Ti", "8c", 0.0005, 0.0082, 0.8578], ["O", "8c", 0.0644, 0.5193, 0.2877], ["O", "8c", 0.0736, 0.5175, 0.5704], ["O", "8c", 0.2104, 0.7125, 0.1512], ["O", "8c", 0.2107, 0.7081, 0.8692], ["O", "8c", 0.2093, 0.7095, 0.9891]], "relaxed_in": "r²SCAN", "starting_structure": "a calculated one from the Materials Project"}, "ground_state": {"method": "r²SCAN", "program": "dft", "energy_above_hull_meV_per_atom": 7, "magnetic_order": "none"}, "notes_on_the_results": {"notes": ["The supercell needed more memory than a run is given here."]}, "run_times": {"this_calculation": ["HSE06 single point (68 atoms, 12 k-points): 98 s on 16 vCPUs (AMD EPYC).", "r²SCAN DFPT permittivity and Born charges with their ground state (68 atoms, 30 k-points, further k-points of its own for the field's response): 2.5 min on 16 vCPUs (AMD EPYC).", "pydefect, image-charge correction: 1 s on 4 vCPUs (Intel Xeon).", "HSE06 ΔSCF core-level binding energy from a ground state and a spin-polarised core-hole run, out of memory (272 atoms, 3 k-points): 1.8 min on 16 vCPUs (AMD EPYC).", "Together these used 95 vCPU-minutes."]}}